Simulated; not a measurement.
{"formula": "Ni5Al2", "space_group": "Cccm", "property": "electric field gradients and quadrupole couplings", "method": {"name": "r²SCAN", "program": "our DFT code", "known_error": "In our tests on 74 crystals, 83 quadrupole couplings of various elements lay typically 10% from the measured ones, and within 25% four times in five, though small ones can be far off."}, "notes": ["The gradients are for atoms at rest. Vzz is the tensor's principal value of largest size. A coupling is the size of eQVzz/h, for the isotope's tabulated quadrupole moment Q (Stone, IAEA, INDC(NDS)-0833, 2021). A site's number counts its element's sites in the structure's order."], "caution": "Some of these results are doubtful; see the notes after them.", "structure": {"cell": {"a": 5.81, "b": 10.927, "c": 5.062}, "sites": [["Ni", "4a", 0, 0, 0.25], ["Ni", "8h", 0, 0.2315, 0.25], ["Ni", "8l", 0.2175, 0.3816, 0], ["Al", "8l", 0.2006, 0.6073, 0]], "relaxed_in": "r²SCAN", "starting_structure": "a calculated one from the Alexandria database"}, "values": {"sites": {"Ni1": {"Vzz_1e21_V_per_m2": -0.66, "asymmetry": 0.77, "isotope": "61Ni", "quadrupole_coupling_size_MHz": 2.6, "highest_NQR_line_MHz": 1.42}, "Ni2": {"Vzz_1e21_V_per_m2": 1.79, "asymmetry": 0.19, "isotope": "61Ni", "quadrupole_coupling_size_MHz": 7.01, "highest_NQR_line_MHz": 3.52}, "Ni3": {"Vzz_1e21_V_per_m2": -2.88, "asymmetry": 0.08, "isotope": "61Ni", "quadrupole_coupling_size_MHz": 11.3, "highest_NQR_line_MHz": 5.65}, "Al": {"Vzz_1e21_V_per_m2": -1.95, "asymmetry": 0.87, "Vzz_axis": "at 36° to its shortest bond (to Ni)", "isotope": "27Al", "quadrupole_coupling_size_MHz": 6.91, "highest_NQR_line_MHz": 1.87}}}, "ground_state": {"method": "r²SCAN", "program": "our DFT code", "energy_above_hull_meV_per_atom": 105, "magnetic_order": "none"}, "notes_on_the_results": {"notes": ["By Löwdin's projections, Al's p orbital along the axis of Vzz holds 0.90 electrons, and the two across it 0.78 each on average. These counts move charge from anions to cations, so they compare only between sites with like neighbours, and to about 0.03 electron. In our tests an imbalance of under 0.2 electron followed the gradient poorly.", "The gradient at Ni1, Ni2 and Ni3 is less sure than the known error says. In our repeats of gradients over 0.3 × 10²¹ V/m² that passed our other checks, our DFT code's and VASP's sizes differed by over a quarter at 17 of 48 sites of Ni and 12 of 44 of Ir, against 4% of all others.", "At Ni1, Ni2 and Ni3, a coarser mesh of k-points may change the gradient by up to a quarter, or by 0.04 × 10²¹ V/m² where it is small.", "Where the asymmetry is near 1, Vzz's sign and axis say little."]}, "run_times": {"this_property": ["Our DFT code, r²SCAN single point with electric field gradients, 2 runs (14 atoms): 14 s (640 k-points) and 41 s (1,152 k-points) on 16 vCPUs (Intel Xeon).", "Our DFT code, r²SCAN single point (14 atoms, 640 k-points): 47 s on 16 vCPUs (Intel Xeon).", "Together these used 27 vCPU-minutes."]}}